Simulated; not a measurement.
{"formula": "KTmCdBr6", "space_group": "P-31c", "property": "refractive index and optical absorption", "method": {"name": "r²SCAN+rVV10 by independent particles, moved to HSE06's gap, without excitons, local fields, phonons or spin–orbit coupling", "program": "our DFT code", "known_error": "We have no test with 4f electrons held in the core, and in our tests on 54 other crystals with direct gaps over 1.2 eV, it missed the refractive index measured below the gap by 3% on average."}, "notes": ["The 4f electrons of Tm are held in the core, so every transition from or to them is missing, and the real crystal can absorb light below these onsets.", "The onsets rest on HSE06's gap, which is too narrow in such halides, and leave out excitons, which lower a real edge and so take back part of that error. In our tests on five, that gap lay from 1.5 eV under the measured edge of absorption to 0.3 above it.", "The remaining notes are on the crystal's structure and ground state.", "Tm is calculated as trivalent, with its 4f electrons held in the core, so their moment and levels are left out. Its PAW file is pslibrary's, regenerated with an added f projector that was set by agreement with VASP.", "Tm's empty 4f level may really lie below the conduction band, and narrow the gap.", "The gap in r²SCAN+rVV10 is usually too narrow, unless a real 4f level lies inside it."], "structure": {"cell": {"a": 7.121, "c": 13.839}, "sites": [["K", "2b", 0, 0, 0], ["Tm", "2c", "1/3", "2/3", 0.25], ["Cd", "2d", "2/3", "1/3", 0.25], ["Br", "12i", 0.0024, 0.3706, 0.1344]], "relaxed_in": "r²SCAN+rVV10", "starting_structure": "a calculated one from the Alexandria database"}, "values": {"refractive_index_at_long_wavelengths": 1.81, "electronic_permittivity": 3.27, "refractive_index_at_589_nm": 1.85, "refractive_index_at_589_nm_by_polarisation": {"across c": 1.86, "along c": 1.83}, "birefringence_at_long_wavelengths": 0.021, "birefringence_at_589_nm": 0.026, "abbe_number": 28, "onset_of_direct_absorption_at_1_per_μm_eV": 4.78, "onset_above_band_gap_eV": 0.05, "onset_of_direct_absorption_at_10_per_μm_eV": 5.13, "direct_absorption_at_589_nm_per_μm": 0, "efficiency_of_an_ideal_solar_cell_0.5_μm_thick_by_direct_absorption_percent": 0.0}, "ground_state": {"method": "r²SCAN+rVV10", "program": "our DFT code", "energy_above_hull_meV_per_atom": 21, "magnetic_order_without_4f_moments": "none"}, "notes_on_the_results": {"notes": ["Every transition is moved up by 0.67 eV, which makes the least direct gap 4.73 eV, as in HSE06. That is also its band gap.", "The transition across r²SCAN+rVV10's least direct gap, at Γ, is weak: its Kane energy 2|p|²/m is 0.93 eV, as a mean over polarisations (1.4 across c and 0.00 along c). That is summed over the 2 transitions within about 0.03 eV of the lowest. The first transition at that point whose mean Kane energy is 1 eV or more lies 0.15 eV higher.", "Some polarisation reaches 1 per μm at 4.76 eV, and at 4.90 eV all of them do, a spread of 0.14 eV. By axis, it is first reached at 4.76 eV across c and 4.90 eV along c.", "Up to 12 eV, the mean ε₂, smoothed by 0.1 eV, has peaks of 2.2 at 5.7 eV, 3.5 at 7.1 eV and 5.9 at 8.5 eV."]}, "run_times": {"this_property": ["Our DFT code, HSE06 single point with band energies (18 atoms, 12 k-points, bands at 4 k-points): 3.8 min on 16 vCPUs (Intel Xeon).", "Our DFT code, r²SCAN+rVV10 single point with independent-particle optics (18 atoms, 32 k-points, 196 bands, k·p interpolation between the k-points): 2.5 min on 4 vCPUs (Intel Xeon).", "Our DFT code, r²SCAN+rVV10 single point with independent-particle optics (18 atoms, 32 k-points, 1 k-point for the optics, 59 empty bands): 58 s on 4 vCPUs (Intel Xeon).", "Together these used 74 vCPU-minutes."]}}